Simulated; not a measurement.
{"formula": "MgZr5In3", "space_group": "P6_3/mcm", "property": "electric field gradients and quadrupole couplings", "method": {"name": "r²SCAN", "program": "dft", "known_error": "In our tests on 74 crystals, 83 quadrupole couplings of various elements lay typically 10% from the measured ones, and within 25% four times in five, though small ones can be far off."}, "notes": ["The gradients are for atoms at rest. Vzz is the tensor's principal value of largest size. A coupling is the size of eQVzz/h, for the isotope's tabulated quadrupole moment Q (Stone, IAEA, INDC(NDS)-0833, 2021). A site's number counts its element's sites in the structure's order.", "Spin–orbit coupling is left out, which can move the gradients at and beside In. In our tests it moved some heavy elements' by next to nothing, and Bi's in Bi₂Se₃ by over half."], "caution": "Some of these results are doubtful; see the notes after them.", "structure": {"cell": {"a": 8.754, "c": 6.017}, "sites": [["Mg", "2b", 0, 0, 0], ["Zr", "4d", "1/3", "2/3", 0], ["Zr", "6g", 0.3223, 0, 0.25], ["In", "6g", 0.6542, 0, 0.25]], "relaxed_in": "r²SCAN", "starting_structure": "a calculated one from the Alexandria database"}, "values": {"sites": {"Mg": {"Vzz_1e21_V_per_m2": -0.31, "asymmetry": 0.0, "isotope": "25Mg", "quadrupole_coupling_size_MHz": 1.47, "highest_NQR_line_MHz": 0.442}, "Zr1": {"Vzz_1e21_V_per_m2": 4.2, "asymmetry": 0.0, "isotope": "91Zr", "quadrupole_coupling_size_MHz": 17.9, "highest_NQR_line_MHz": 5.36}, "Zr2": {"Vzz_1e21_V_per_m2": -7.67, "asymmetry": 0.48, "isotope": "91Zr", "quadrupole_coupling_size_MHz": 32.6, "highest_NQR_line_MHz": 9.39}, "In": {"Vzz_1e21_V_per_m2": -5.96, "asymmetry": 0.75, "Vzz_axis": "at right angles to c", "isotope": "115In", "quadrupole_coupling_size_MHz": 111, "highest_NQR_line_MHz": 17.7}}}, "ground_state": {"method": "r²SCAN", "program": "dft", "energy_above_hull_meV_per_atom": 8, "magnetic_order": "none"}, "notes_on_the_results": {"notes": ["By Löwdin's projections, In's p orbital along the axis of Vzz holds 0.93 electrons, and the two across it 0.91 each on average. These counts move charge from anions to cations, so they compare only between sites with like neighbours, and to about 0.03 electron. In our tests an imbalance of under 0.2 electron followed the gradient poorly.", "At Mg, Zr1 and Zr2, a coarser mesh of k-points may change the gradient by up to a quarter, or by 0.04 × 10²¹ V/m² where it is small."]}, "run_times": {"this_property": ["r²SCAN single point with electric field gradients, 2 runs (18 atoms): 19 s (288 k-points) and 24 s (704 k-points) on 16 vCPUs (Intel Xeon).", "r²SCAN single point (18 atoms, 288 k-points): 10 s on 16 vCPUs (AMD EPYC).", "Together these used 14 vCPU-minutes."]}}